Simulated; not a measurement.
{"title": "HCl replacing CH₃ on (*O)Si(CH₃)₃, with H₂O as the proton's relay, on α-cristobalite SiO₂(101) with 2.4 OSiMe₃ and 2.4 OH per nm²", "sort": "exchange of an end group", "process": "chemical etching, by neutral molecules or atoms in a vacuum, with no ions, light or solvent", "equation": "(*O)Si(CH₃)₃ + HCl(g) + H₂O(g) → (*O)SiCl(CH₃)₂ + CH₄(g) + H₂O(g)", "notation": "A star marks an atom that is bound to the rest of the solid, a dot a dangling bond, and (g) one molecule or atom in the gas.", "surface": "α-cristobalite SiO₂(101) with 2.4 OSiMe₃ and 2.4 OH per nm².", "molecules": ["HCl, hydrogen chloride", "H₂O, water"], "series": [{"series": "A molecule breaks one of a surface atom's bonds (the proton's relay: H₂O; the surface: α-cristobalite SiO₂(101) with 2.4 OSiMe₃ and 2.4 OH per nm²; the site: 1; the bond: to CH₃; the atom's end groups: (CH₃)₃; the atom's bonds to the solid: 1)", "what_changes": "the etchant", "here": "HCl"}, {"series": "A molecule breaks one of a surface atom's bonds (the etchant: HCl; the surface: α-cristobalite SiO₂(101) with 2.4 OSiMe₃ and 2.4 OH per nm²; the site: 1; the bond: to CH₃; the atom's end groups: (CH₃)₃; the atom's bonds to the solid: 1)", "what_changes": "the proton's relay", "here": "H₂O"}], "method": {"slab": "The slab was cut from the bulk crystal, with two sheets of tetrahedra. Its lowest layers are held at the bulk's places, and their cut bonds are capped with H. Its top was annealed with the learned potential PET-MAD-S 1.6, and r²SCAN+rVV10 then chose among several forms. SiMe₃ took the place of H in half of the silanols. For this record DFT relaxed all but the 40 held atoms of the slab's 160 (Si₃₆C₁₂H₄₈O₆₄), in a periodic cell of 12.86 by 12.86 Å at 99° (1.63 nm²) that is 27.5 Å high.", "dft": "Plane-wave PAW DFT, with a cutoff of 540 eV (around which the plane waves fade out), the Γ point alone, Gaussian smearing of 0.01 eV and a dipole correction. Each gas is one molecule in a box, at the same cutoff. Structures were converged on r²SCAN+rVV10's own forces, to 0.03 eV/Å unless a doubt says otherwise, by our optimiser, in which a learned potential only chooses the next point. Each energy is then a single point with a search for lower electronic states, magnetic ones included. The values in HSE06-D3(BJ), rev-vdW-DF2, RPBE and ωB97M-V are such single points on r²SCAN+rVV10's structures, and not those methods' own minima or saddles. RPBE has no dispersion term, so can put a state that dispersion binds, as it does a large adsorbed molecule, far too high.", "search": "Paths were searched with the potential PET-MAD (PET-MAD-S 1.6, learned from r²SCAN without spin), with D3(BJ) added. From 3 choices of reacting atoms it relaxed 179 poses with the bonds half made, tried to climb from 29 of them to saddles, and drove the bonds from 16 other starts, and found 27 paths, repeats included. 8 of the lowest paths were then tried in DFT. The record gives one that runs downhill from the gas if there is one, and otherwise the lowest, preferring those without side reactions. Each saddle has a negative curvature in DFT, and was followed down on both sides. A lower path, or another reaction altogether, may exist. Any barrier between the gas and the path's start wasn't searched for in DFT. Beside those counts, a second search from 40 new starts, with another learned potential, offered DFT two further paths. The path that is given came from it. The lowest product was also sought by a second search, from new starts. Adsorbed forms were then sought again, by 236 relaxations on PET-MAD, this time also keeping those in which a proton passes to a base. DFT relaxed none of the new forms.", "clusters": "A value “on a cluster” is the slab's in ωB97M-V, plus the named method's less ωB97M-V's on C3H13ClO2Si, which is cut from each structure around the reacting atoms, with H on its 1 cut bonds. A gas is its own cluster. Those runs are the DFT code's, all-electron and scalar-relativistic, with the functionals in x2c-TZVPPall with added diffuse functions, and with no counterpoise correction. CCSD(T) is on restricted Hartree–Fock orbitals, with a frozen core and frozen natural orbitals, in x2c-TZVPPall, and MP2 adds the step to x2c-QZVPPall with diffuse functions, without extrapolating. Whatever the cluster leaves out, such as most of a molecule's binding by dispersion, stays the hybrid's. As a test of the cut, the change from r²SCAN+rVV10 to ωB97M-V in the barrier differs by 0.06 eV between cluster and slab, or 2% of that value.", "zero_point_terms": "They are harmonic, from the vibrations of 19 atoms at and around the reacting bonds, with all the others held.", "warnings": "The optimiser's points go through the program's interface for dynamics, which can warn of a trajectory's energy whenever the search jumps to an unrelated structure. A real change of electronic state at a given structure shows against its single point, and is then listed as a doubt."}, "known_errors": ["Where 17 saddles from the same search were set against experiments, mostly for small molecules on silicon and metals, r²SCAN+rVV10's energy from the gas was off by 0.38 eV on average (70% of their mean size), and too low in 16. Against seven measured activation energies of eliminations from silanes, halodisilanes and germanes in the gas, r²SCAN+rVV10 with zero-point terms was off by 0.18 eV on average (8%), and missed our mark on the changes between like reactions (0.28 eV off, or about 100% of their mean size). On those molecules ωB97M-V (7%) and CCSD(T) (5%) met our marks. The highest step of one atom's removal didn't predict the measured activation energies of eight whole etches of Si and SiO₂, and missed our mark. Three of those, all by halogens or their atoms, had a stage for which no path to a stable product was found, and the other five were off by 0.8 eV on average (about 80%).", "In a random 44 steps with a whole barrier, a harder search from another seed moved that by a mean 0.04 eV (3%), and lowered no highest saddle by over 0.05 eV, but in two it found only a barrier 0.3 or 0.5 eV (5 or 48%) higher. Of eight with a partial or stray path, it lowered one by 1.05 eV (75% of those barriers' mean). Of 11 with no barrier, it gave a saddle in one. ", "Energies are electronic ones, extrapolated to no smearing, with no zero-point, thermal or entropy terms and no spin–orbit coupling. They hold for this slab and coverage, and the slab's size wasn't varied for this case.", "A lower adsorbed form may still lie nearby. "], "doubts": ["Some of these results are doubtful; see the notes after them."], "reacting_bonds": {"mechanism_searched": "The reacting Si atom gains Cl, and the C atom from which it parts gains H. The proton goes by way of H₂O, which takes it and gives up one of its own.", "site_and_mechanism": "by a relay", "bonds_to_form": ["Si134–Cl161", "O163–H162", "C139–H164"], "bonds_to_break": ["Cl161–H162", "O163–H164", "Si134–C139"]}, "outcome": "One saddle was found on the path.", "values": [{"quantity": "barrier", "definition": "The energy of the saddle less that of the adsorbed complex. The path itself starts 0.51 eV above the latter, and no barrier between those two was calculated.", "eV": {"r²SCAN+rVV10": 2.29, "CCSD(T) on a cluster": 2.6, "HSE06-D3(BJ)": 2.44, "rev-vdW-DF2": 2.35, "RPBE": 2.54, "ωB97M-V": 2.43}, "agreement": "The slab's 4 methods with dispersion span 0.15 eV, or 7% of r²SCAN+rVV10's value.", "zero_point_term_to_add_eV": {"r²SCAN+rVV10": -0.07}}, {"quantity": "saddle's energy from the gas", "definition": "The energy of the saddle less that of the reactants apart. It's negative where the saddle lies below the gas's level.", "eV": {"r²SCAN+rVV10": 1.03, "CCSD(T) on a cluster": 1.49, "HSE06-D3(BJ)": 1.23, "rev-vdW-DF2": 1.13, "RPBE": 2.02, "ωB97M-V": 1.3}, "agreement": "The slab's 4 methods with dispersion agree on the sign, and span 0.27 eV, or 26% of r²SCAN+rVV10's value. RPBE, without dispersion, has the same sign as r²SCAN+rVV10.", "zero_point_term_to_add_eV": {"r²SCAN+rVV10": 0.11}}, {"quantity": "reverse barrier", "definition": "The energy of the saddle less that of the path's end.", "eV": {"r²SCAN+rVV10": 2.85, "CCSD(T) on a cluster": 3.23, "HSE06-D3(BJ)": 2.96, "rev-vdW-DF2": 2.8, "RPBE": 2.88, "ωB97M-V": 3.05}, "agreement": "The slab's 4 methods with dispersion span 0.25 eV, or 9% of r²SCAN+rVV10's value.", "zero_point_term_to_add_eV": {"r²SCAN+rVV10": -0.1}}, {"quantity": "adsorption energy", "definition": "The energy of the adsorbed complex less that of the reactants apart. It's negative where the gas binds, before it reacts. Only places near the reacting sites were searched.", "eV": {"r²SCAN+rVV10": -1.26, "CCSD(T) on a cluster": -1.1, "HSE06-D3(BJ)": -1.22, "rev-vdW-DF2": -1.22, "RPBE": -0.52, "ωB97M-V": -1.12}, "agreement": "The slab's 4 methods with dispersion agree on the sign, and span 0.14 eV, or 11% of r²SCAN+rVV10's value. RPBE, without dispersion, has the same sign as r²SCAN+rVV10.", "zero_point_term_to_add_eV": {"r²SCAN+rVV10": 0.18}}, {"quantity": "reaction energy", "definition": "The energy of the products apart less that of the reactants apart. It's negative where the step releases energy. The surface after was relaxed from this path's end, and may not be in its lowest form.", "eV": {"r²SCAN+rVV10": -1.28, "CCSD(T) on a cluster": -1.23, "HSE06-D3(BJ)": -1.24, "rev-vdW-DF2": -1.21, "RPBE": -1.21, "ωB97M-V": -1.24}, "agreement": "The slab's 4 methods with dispersion agree on the sign, and span 0.07 eV, or 5% of r²SCAN+rVV10's value. RPBE, without dispersion, has the same sign as r²SCAN+rVV10.", "zero_point_term_to_add_eV": {"r²SCAN+rVV10": 0.07}}, {"quantity": "reaction energy before anything leaves", "definition": "The energy of the path's end less that of the reactants apart.", "eV": {"r²SCAN+rVV10": -1.82, "CCSD(T) on a cluster": -1.74, "HSE06-D3(BJ)": -1.73, "rev-vdW-DF2": -1.67, "RPBE": -0.86, "ωB97M-V": -1.75}, "agreement": "The slab's 4 methods with dispersion agree on the sign, and span 0.15 eV, or 8% of r²SCAN+rVV10's value. RPBE, without dispersion, has the same sign as r²SCAN+rVV10.", "zero_point_term_to_add_eV": {"r²SCAN+rVV10": 0.21}}, {"quantity": "desorption energy of what leaves", "definition": "The energy of the products apart less that of the path's end. It includes the surface's relaxation afterwards, and no barrier to it was searched for.", "eV": {"r²SCAN+rVV10": 0.54, "CCSD(T) on a cluster": 0.51, "HSE06-D3(BJ)": 0.49, "rev-vdW-DF2": 0.46, "RPBE": -0.34, "ωB97M-V": 0.51}, "agreement": "The slab's 4 methods with dispersion agree on the sign, and span 0.08 eV, or 15% of r²SCAN+rVV10's value. RPBE, without dispersion, has the opposite sign to r²SCAN+rVV10.", "zero_point_term_to_add_eV": {"r²SCAN+rVV10": -0.14}}], "rate_constants": {"about": "log₁₀ of rates in s⁻¹ over one saddle at one site, by harmonic transition-state theory. Each takes its method's energies, and r²SCAN+rVV10's quantum vibrations of the atoms that the zero-point terms cover, with those under 50 cm⁻¹ raised to that. The spread is that of the methods with dispersion. It isn't the whole error, since tunnelling, other paths, anharmonic motion and the other atoms' entropy are left out. None is given where a barrier is too low for the theory, or from a molecule that the method binds by under 3kT. They haven't been checked against measurements, and aren't rates of growth or etching.", "tables": [{"of": "From the adsorbed complex over the saddle. The molecule can desorb instead, so this doesn't rank gases by how readily they react.", "rates": [{"celsius": 25, "log10_per_second": {"r²SCAN+rVV10": -25.0, "CCSD(T) on a cluster": -30.2, "HSE06-D3(BJ)": -27.6, "rev-vdW-DF2": -26.0, "RPBE": -29.3, "ωB97M-V": -27.3}, "spread_in_decades": 5.2}, {"celsius": 250, "log10_per_second": {"r²SCAN+rVV10": -8.9, "CCSD(T) on a cluster": -11.8, "HSE06-D3(BJ)": -10.3, "rev-vdW-DF2": -9.4, "RPBE": -11.3, "ωB97M-V": -10.2}, "spread_in_decades": 2.9}, {"celsius": 600, "log10_per_second": {"r²SCAN+rVV10": -0.3, "CCSD(T) on a cluster": -2.0, "HSE06-D3(BJ)": -1.2, "rev-vdW-DF2": -0.6, "RPBE": -1.7, "ωB97M-V": -1.0}, "spread_in_decades": 1.7}]}, {"of": "Backwards from the path's end over the saddle. The molecule can desorb instead, so this doesn't rank gases by how readily they react.", "rates": [{"celsius": 25, "log10_per_second": {"r²SCAN+rVV10": -34.9, "CCSD(T) on a cluster": -41.3, "HSE06-D3(BJ)": -36.8, "rev-vdW-DF2": -34.1, "RPBE": null, "ωB97M-V": -38.3}, "spread_in_decades": 7.2}, {"celsius": 250, "log10_per_second": {"r²SCAN+rVV10": -15.3, "CCSD(T) on a cluster": -19.0, "HSE06-D3(BJ)": -16.4, "rev-vdW-DF2": -14.8, "RPBE": null, "ωB97M-V": -17.2}, "spread_in_decades": 4.2}, {"celsius": 600, "log10_per_second": {"r²SCAN+rVV10": -4.9, "CCSD(T) on a cluster": -7.1, "HSE06-D3(BJ)": -5.5, "rev-vdW-DF2": -4.6, "RPBE": null, "ωB97M-V": -6.1}, "spread_in_decades": 2.5}]}]}, "notes": ["A separate search over sites and conformers found no product of this equation alone that lies more than 0.05 eV below this path's."], "states": {"about": "All of these are r²SCAN+rVV10's, unless a key names another method. An atom's number is its place in the cell, and a bonded neighbour is any atom within about 1.3 times the sum of the covalent radii, which at a saddle can be a mere contact. Energies count from the surface before the step, with any arriving gas far away. An imaginary wavenumber is from DFT's curvature along a direction that the optimiser's model gave, so its size is a lower limit. Stiff vibrations are the harmonic ones above 1300 cm⁻¹, of the atoms around the reacting bonds alone. A slab's gap and edges are those of the whole thin slab at its k-points, surface states and underside included, so they aren't the material's own. Where a molecule has no bound empty level, its LUMO is a state of its box. The dipole is the whole cell's, and is positive where its positive end is on top.", "in_order": [{"state": "the surface before the step", "is": "a minimum", "lengths_Å": {"Si134–C139": 1.86}, "bonded_neighbours_Å": {"Si134": "O133 1.66, C139 1.86, C135 1.86, C143 1.86", "C139": "H141 1.09, H142 1.09, H140 1.09, Si134 1.86"}, "bader_charges_e": {"Si134": 3.06, "C139": -0.76}, "gap_eV": {"r²SCAN+rVV10": 5.93, "HSE06-D3(BJ)": 6.74}, "band_edges_from_the_vacuum_eV": {"r²SCAN+rVV10": {"highest_filled": -6.86, "lowest_empty": -0.93}, "HSE06-D3(BJ)": {"highest_filled": -7.51, "lowest_empty": -0.78}}, "dipole_e_Å": 0.44}, {"state": "the first arriving gas", "is": "a molecule of HCl", "lengths_Å": {"Cl161–H162": 1.28}, "stiff_vibrations_per_cm": [2974], "bonded_neighbours_Å": {"Cl161": "H162 1.28", "H162": "Cl161 1.28"}, "bader_charges_e": {"Cl161": -0.29, "H162": 0.29}, "homo_lumo_gap_eV": {"r²SCAN+rVV10": 7.77, "HSE06-D3(BJ)": 8.29}}, {"state": "the second arriving gas", "is": "a molecule of H₂O", "lengths_Å": {"O163–H164": 0.96}, "stiff_vibrations_per_cm": [1642, 3811, 3913], "bonded_neighbours_Å": {"O163": "H164 0.96, H165 0.96", "H164": "O163 0.96"}, "bader_charges_e": {"O163": -1.13, "H164": 0.57}, "homo_lumo_gap_eV": {"r²SCAN+rVV10": 7.22, "HSE06-D3(BJ)": 7.97}}, {"state": "the adsorbed complex", "is": "a minimum off the path, the lowest that was found with the gas whole, which may lie at another site", "energy_eV": -1.26, "lengths_Å": {"O163–H162": 1.65, "Cl161–H162": 1.33, "O163–H164": 0.98, "H165–O105": 1.8, "O163–H101": 1.81}, "bonded_neighbours_Å": {"H101": "O97 0.98", "O105": "Si81 1.63, Si106 1.70", "Cl161": "H162 1.33", "H162": "Cl161 1.33", "O163": "H164 0.98, H165 0.98", "H164": "O163 0.98", "H165": "O163 0.98"}, "bader_charges_e": {"H101": 0.66, "O105": -1.68, "Cl161": -0.47, "H162": 0.41, "O163": -1.23, "H164": 0.63, "H165": 0.63, "sum over the atoms from the gas": -0.02}, "gap_eV": {"r²SCAN+rVV10": 5.87, "HSE06-D3(BJ)": 6.79}, "dipole_e_Å": 0.09}, {"state": "the path's start", "is": "a minimum", "energy_eV": -0.76, "lengths_Å": {"Si134–Cl161": 4.04, "O163–H162": 1.63, "C139–H164": 2.94, "Cl161–H162": 1.33, "O163–H164": 0.97, "Si134–C139": 1.84}}, {"state": "the saddle", "is": "a saddle", "energy_eV": 1.03, "lengths_Å": {"Si134–Cl161": 3.53, "O163–H162": 1.03, "C139–H164": 1.24, "Cl161–H162": 1.84, "O163–H164": 1.5, "Si134–C139": 2.0}, "angles_deg": {"H162–Cl161–Si134": 71, "C139–Si134–Cl161": 66, "Cl161–H162–O163": 157, "H164–O163–H162": 88, "O163–H164–C139": 153, "Si134–C139–H164": 77}, "imaginary_wavenumber_per_cm": 578, "bonded_neighbours_Å": {"Si134": "O133 1.64, C135 1.84, C143 1.84, C139 2.00", "C139": "H142 1.08, H141 1.09, H140 1.10, H164 1.24, Si134 2.00", "Cl161": "none", "H162": "O163 1.03", "O163": "H165 0.96, H162 1.03", "H164": "C139 1.24"}, "bader_charges_e": {"Si134": 3.04, "C139": -0.78, "Cl161": -0.79, "H162": 0.61, "O163": -1.19, "H164": 0.41}, "gap_eV": {"r²SCAN+rVV10": 4.07, "HSE06-D3(BJ)": 4.97}, "dipole_e_Å": -0.63}, {"state": "the path's end", "is": "a minimum", "energy_eV": -1.82, "lengths_Å": {"Si134–Cl161": 2.07, "O163–H162": 0.97, "C139–H164": 1.09, "Cl161–H162": 2.39, "O163–H164": 6.75, "Si134–C139": 4.58}, "bonded_neighbours_Å": {"Si134": "O133 1.63, C135 1.84, C143 1.85, Cl161 2.07", "C139": "H142 1.09, H164 1.09, H141 1.09, H140 1.09", "Cl161": "Si134 2.07", "H162": "O163 0.97", "O163": "H165 0.96, H162 0.97", "H164": "C139 1.09"}, "bader_charges_e": {"Si134": 3.08, "C139": -0.01, "Cl161": -0.79, "H162": 0.59, "O163": -1.17, "H164": 0.01}, "gap_eV": {"r²SCAN+rVV10": 5.84, "HSE06-D3(BJ)": 6.56}, "dipole_e_Å": 0.61}, {"state": "the surface after the step", "is": "a minimum", "lengths_Å": {"Si134–Cl161": 2.07}, "bonded_neighbours_Å": {"Si134": "O133 1.63, C135 1.85, C143 1.85, Cl161 2.07", "Cl161": "Si134 2.07"}, "bader_charges_e": {"Si134": 3.08, "Cl161": -0.79}, "gap_eV": {"r²SCAN+rVV10": 5.85, "HSE06-D3(BJ)": 6.66}, "band_edges_from_the_vacuum_eV": {"r²SCAN+rVV10": {"highest_filled": -6.8, "lowest_empty": -0.95}, "HSE06-D3(BJ)": {"highest_filled": -7.45, "lowest_empty": -0.79}}, "dipole_e_Å": 0.41}, {"state": "the first leaving gas", "is": "a molecule of CH₄", "lengths_Å": {"C139–H164": 1.09}, "bonded_neighbours_Å": {"C139": "H142 1.09, H140 1.09, H141 1.09, H164 1.09", "H164": "C139 1.09"}, "bader_charges_e": {"C139": 0.02, "H164": -0.01}, "homo_lumo_gap_eV": {"r²SCAN+rVV10": 9.74, "HSE06-D3(BJ)": 10.18}}, {"state": "the second leaving gas", "is": "a molecule of H₂O", "lengths_Å": {"O163–H162": 0.96}, "stiff_vibrations_per_cm": [1642, 3812, 3912], "bonded_neighbours_Å": {"H162": "O163 0.96", "O163": "H165 0.96, H162 0.96"}, "bader_charges_e": {"H162": 0.57, "O163": -1.14}, "homo_lumo_gap_eV": {"r²SCAN+rVV10": 7.22, "HSE06-D3(BJ)": 7.97}}]}, "structures": {"about": "Positions in Å of the reacting groups and the atoms that hold them, with the vacuum along +z. The minima and saddles are r²SCAN+rVV10's. The slab is periodic in its plane, so two bonded atoms may be printed a cell apart.", "the path's start": "O133 8.83 8.19 14.30; Si134 8.10 8.20 15.80; C135 9.35 8.53 17.13; C139 6.90 9.59 15.80; H140 6.57 9.80 16.82; H141 7.41 10.48 15.42; H142 6.03 9.44 15.17; C143 7.32 6.52 16.01; Cl161 5.82 8.15 19.13; H162 5.14 8.05 17.99; O163 4.25 7.95 16.62; H164 4.68 7.66 15.80; H165 3.50 7.36 16.73", "the saddle": "O133 8.72 8.29 14.32; Si134 8.08 8.16 15.83; C135 9.27 8.79 17.08; C139 6.65 9.54 15.65; H140 5.70 9.95 16.01; H141 7.31 10.17 16.25; H142 6.69 9.76 14.59; C143 7.49 6.44 16.11; Cl161 6.21 8.68 18.78; H162 5.10 8.04 17.46; O163 4.79 7.82 16.49; H164 6.02 8.53 16.00; H165 4.78 6.86 16.42", "the path's end": "O133 8.74 8.36 14.37; Si134 8.05 8.09 15.82; C135 9.23 8.35 17.21; C139 11.11 11.49 15.80; H140 10.95 11.53 16.88; H141 12.18 11.60 15.59; H142 10.56 12.29 15.32; C143 7.23 6.42 15.90; Cl161 6.56 9.49 16.13; H162 4.60 8.15 16.45; O163 3.96 7.56 16.05; H164 10.79 10.53 15.40; H165 4.19 6.67 16.35"}, "notes_on_the_results": {"doubts": ["The groups are crowded, and this is one of several ways to place them.", "The path's start lies 0.51 eV above the adsorbed complex. No path up to it was converged, so a higher saddle may lie there."]}, "run_times": ["search for the step's paths with the learned potential PET-MAD and D3(BJ) (165 atoms): 9,615 s on 16 vCPUs (AMD EPYC).", "starts for a second search with the learned potential PET-MAD and D3(BJ) (165 atoms): 504 s on 8 vCPUs (AMD EPYC).", "searches for saddles and their ends with a learned potential, and not DFT (165 atoms): 77 s on one shared H100.", "single points on a second search's paths with the learned potential PET-MAD and D3(BJ) (165 atoms): 378 s on 4 vCPUs (AMD EPYC).", "r²SCAN+rVV10 relaxation, with the learned potential PET-MAD choosing the steps, 13 runs (157 to 165 atoms): 50 to 548 s each on 16 vCPUs (AMD EPYC, Intel Xeon).", "r²SCAN+rVV10 single point, with a search for lower electronic states, 16 runs (157 to 165 atoms): 60 to 236 s each on 16 vCPUs (AMD EPYC, Intel Xeon).", "r²SCAN+rVV10 relaxation of a molecule in the DFT code, with the learned potential PET-MAD choosing the steps, 5 runs (2 to 5 atoms): 9 to 31 s each on 8 vCPUs (AMD EPYC).", "r²SCAN+rVV10 single point of a molecule in the DFT code, with a search for lower electronic states, 5 runs (2 to 5 atoms): 13 to 27 s each on 8 vCPUs (AMD EPYC).", "r²SCAN+rVV10 search for saddles and their ends in the DFT code, with the learned potential PET-MAD choosing the steps (165 atoms): 2,659 s on 16 vCPUs (AMD EPYC).", "search for the lowest product with the learned potential PET-MAD and D3(BJ), 2 runs (162 to 165 atoms): 467 to 558 s each on 16 vCPUs (AMD EPYC, Intel Xeon).", "first guesses at the step's saddles with the learned potential PET-MAD and D3(BJ) (162 atoms): 613 s on 16 vCPUs (AMD EPYC).", "relaxations with a learned potential, and not DFT (157 atoms): 29 s on one shared H100.", "checks of the proposed structures with the learned potential PET-MAD and D3(BJ) (162 atoms): 57 s on 8 vCPUs (Intel Xeon).", "rev-vdW-DF2 single point of a molecule in the DFT code, with a search for lower electronic states, 4 runs (2 to 5 atoms): 9 to 19 s each on 8 vCPUs (AMD EPYC).", "RPBE single point of a molecule in the DFT code, with a search for lower electronic states, 4 runs (2 to 5 atoms): 6 to 12 s each on 8 vCPUs (AMD EPYC).", "HSE06-D3(BJ) single point of a molecule in the DFT code, with a search for lower electronic states, 4 runs (2 to 5 atoms): 11 to 19 s each on 8 vCPUs (AMD EPYC).", "ωB97M-V single point of a molecule in the DFT code, with a search for lower electronic states, 4 runs (2 to 5 atoms): 30 to 57 s each on 8 vCPUs (AMD EPYC).", "rev-vdW-DF2 single point, with a search for lower electronic states (160 atoms): 58 s on 16 vCPUs (AMD EPYC).", "RPBE single point, with a search for lower electronic states (160 atoms): 34 s on 16 vCPUs (AMD EPYC).", "HSE06-D3(BJ) single point, with a search for lower electronic states (160 atoms): 24 s on one H200.", "ωB97M-V single point, with a search for lower electronic states (160 atoms): 29 s on one H200.", "rev-vdW-DF2 single points on 4 structures in the DFT code, with a search for lower electronic states (165 atoms): 181 s on 16 vCPUs (AMD EPYC).", "RPBE single points on 4 structures in the DFT code, with a search for lower electronic states (165 atoms): 176 s on 16 vCPUs (AMD EPYC).", "HSE06-D3(BJ) single points on 4 structures in the DFT code, with a search for lower electronic states (165 atoms): 58 s on one H200.", "ωB97M-V single points on 4 structures in the DFT code, with a search for lower electronic states (165 atoms): 100 s on one H200.", "r²SCAN+rVV10 force constants by finite differences in the DFT code, 5 runs (157 to 165 atoms): 824 to 1,276 s each on 16 vCPUs (AMD EPYC, Intel Xeon).", "r²SCAN+rVV10 force constants by finite differences in the DFT code, 4 runs (2 to 5 atoms): 27 to 78 s each on 8 vCPUs (AMD EPYC).", "search for adsorbed complexes with the learned potential PET-MAD and D3(BJ), 2 runs (165 atoms): 923 to 1,057 s each on 16 vCPUs (AMD EPYC).", "single points of a molecule or a capped cluster in HSE06-D3(BJ), ωB97M-V, r²SCAN+rVV10, in a triple-zeta basis, in the DFT code, 9 runs (2 to 20 atoms): 2 to 16 s each on 8 vCPUs (AMD EPYC, Intel Xeon).", "CCSD(T) of a molecule or a capped cluster in a triple-zeta basis, with MP2 in a quadruple-zeta one, in the DFT code, 6 runs (2 to 15 atoms): 3 to 119 s each on 8 vCPUs (AMD EPYC, Intel Xeon).", "CCSD(T) of a molecule or a capped cluster in a triple-zeta basis, with MP2 in a quadruple-zeta one, in the DFT code, 3 runs (20 atoms): 44 to 53 s each on 16 vCPUs (AMD EPYC)."]}